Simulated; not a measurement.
{"formula": "La2AgZn4Ga3", "space_group": "P-4m2", "property": "orbital make-up of the electronic states", "method": {"name": "r²SCAN, with Löwdin's projections of the states", "program": "our DFT code", "known_error": "In our tests on 61 crystals, our DFT code and VASP agreed within 0.05 eV on a centre and 1 point on a share nine times in ten, but another choice of orbitals often changes a share by 10 to 60% of itself, and typically moves a centre by 0.1 eV, or by 0.3 for an early metal's d and 0.7 for a metal's p."}, "notes": ["Our DFT code projects the states on free atoms' orbitals, made orthogonal by Löwdin's method, and our own script averages over energy, so counts and shares are approximate.", "A shell's centre is the mean energy of the middle 80% of its filled states, over all its element's atoms, and its marks are the means around their 10% and 90% points. Its count includes its share of the bonds, so a formally empty shell has one too.", "In our tests against measurement (in arXiv:1505.05245 and arXiv:2007.11150), r²SCAN put the d states of Zn and Cd 1.6 to 3.2 eV too high.", "Energies are from the Fermi level, and states are counted down to −12 eV, or −17 for La 5d, Zn 3d, Ga 4s and Ga 4p. A shell may have gaps between its marks, so its centre is a mean and needn't be a level. Weight in a distant band can pull a mark far out, and the centre too.", "Densities of states are of both spins, and are converged to about 5%, except beside narrow peaks and in dips. Those at the Fermi level are averaged over about 0.1 eV, so beside a steep edge they take in its tail.", "The rest of the states lies in shells that aren't named, such as most elements' outer s, or in no orbital, as between the atoms. Most metals' empty p shells aren't projected on, so their neighbours' counts and shares take in part of that weight.", "The d shell of La is wide enough to take in part of the neighbours' states, so its weight in the filled states and at the Fermi level can be too high.", "The f shell of La is empty in the free atom, so its count is mixed in from other states, and its weight in the filled states and at the Fermi level depends much on the projection."], "values": {"filled_shells": {"La 5d": {"electrons_per_atom": 2.4, "centre_eV": -2.1, "lower_mark_eV": -6.7, "upper_mark_eV": -0.2}, "La 4f": {"electrons_per_atom": 0.2, "centre_eV": -1.53, "lower_mark_eV": -5.1, "upper_mark_eV": -0.2}, "Ag 4d": {"electrons_per_atom": 9.8, "centre_eV": -5.05, "lower_mark_eV": -6.2, "upper_mark_eV": -4.1}, "Zn 3d": {"electrons_per_atom": 9.9, "centre_eV": -7.4, "lower_mark_eV": -7.7, "upper_mark_eV": -7.1}, "Ga 4s": {"electrons_per_atom": 1.4, "centre_eV": -6.4, "lower_mark_eV": -8.6, "upper_mark_eV": -2.4}, "Ga 4p": {"electrons_per_atom": 2.9, "centre_eV": -2.34, "lower_mark_eV": -6.2, "upper_mark_eV": -0.5}}, "states_at_the_fermi_level_per_eV_per_atom": 0.36, "mean_states_per_eV_per_atom_in_ranges_from_the_fermi_level": {"−1.5 to 0 eV": 0.53, "−0.3 to 0 eV": 0.5, "0 to 0.3 eV": 0.35, "0 to 1.5 eV": 0.3}, "shares_at_the_fermi_level_percent": {"La 5d": 42, "Ga 4p": 28, "La 4f": 4, "Ga 4s": 2, "Ag 4d": 2, "Zn 3d": 1, "the rest": 21}, "states_at_the_fermi_level_per_eV_per_atom_of_its_element": {"La 5d": 0.75, "La 4f": 0.08, "Ag 4d": 0.055, "Zn 3d": 0.012, "Ga 4s": 0.024, "Ga 4p": 0.34}}, "structure": {"cell": {"a": 4.335, "c": 10.551}, "sites": [["La", "2g", 0, 0.5, 0.2563], ["Ag", "1a", 0, 0, 0], ["Zn", "1c", 0.5, 0.5, 0.5], ["Zn", "1d", 0, 0, 0.5], ["Zn", "2g", 0, 0.5, 0.8662], ["Ga", "1b", 0.5, 0.5, 0], ["Ga", "2g", 0, 0.5, 0.6319]], "relaxed_in": "r²SCAN", "starting_structure": "a calculated one from the Alexandria database"}, "ground_state": {"method": "r²SCAN", "program": "our DFT code", "energy_above_hull_meV_per_atom": 18, "magnetic_order": "none"}, "notes_on_the_results": {"notes": ["Within 1.5 eV of the Fermi level the density of states, per eV and atom and averaged over about 0.1 eV, is highest (0.62) at −1.30 eV. It stays above half of that from −2.48 to +0.68 eV, which reaches beyond those 1.5 eV. Within 1.5 eV of the Fermi level it is lowest (0.23) at +0.90 eV."]}, "run_times": {"this_property": ["Our DFT code, r²SCAN single point with density of states (10 atoms, 256 k-points, 1,575-point k-mesh for the density of states): 29 s on 16 vCPUs (AMD EPYC)."]}}